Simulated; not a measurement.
{"series": "Guests put into the same voids of amorphous Ta₇₅Si₂₅, in which only the guest changes", "guest": "In", "host": "amorphous Ta₇₅Si₂₅", "what": "One extra In atom, put in turn into each cell's roomiest void and the roomiest that lies 4.5 Å or more from that, and the lowest way that was found out of the place in which it comes to rest. That can be the site of a host atom, which it has pushed away. These are single hops, often uphill or with neighbours moving too, and not a path across the film.", "method": "Plane-wave PAW DFT in our DFT code, in neutral cells at the host's own lattice, with a Gaussian smearing of 0.1 eV and no vibrational terms. r²SCAN relaxed the atoms to about 0.025 eV/Å, and ran climbing-image elastic bands to 0.06, at the one k-point (¼, ¼, ¼) and without the program's default test that a top has only one unstable direction. Its energies are single points with a search for lower electronic states, on a shifted 2×2×2 mesh, with a smooth cutoff centred on 510 eV, and are extrapolated to no smearing. PBEsol and RPBE have the same structures, scaled to the host's volume in that functional, with no relaxation or search of their own, so a very low barrier can come out negative. They start from r²SCAN's state, or for a foreign guest from V to Ni afresh, with a moment on it.", "search": "The learned potential PET-MAD-S 1.6 let the guest fall, up to six times, to any lower state that it found within 2 Å or behind a barrier under 0.3 eV. It then pulled it in up to 16 directions until it rested in a well 2 Å or more away, and relaxed up to six of those paths. r²SCAN ran up to four of the lowest. From r²SCAN's start, another learned potential then made bands to up to 32 points around the guest, and r²SCAN ran up to three of the lowest. Where r²SCAN met a lower start, both searches proposed again from there, for up to six rounds in all. r²SCAN's lowest band from the last start that moves the guest 1.8 Å or more is given, with any that ends in a well preferred.", "definitions": "The solution energy is the cell's with the guest, less the host's and that of an atom of the guest's element. Where the host relaxed to a lower state once the guest was taken out, that state is the reference (host_settled_by_eV). The barrier is the path's top over its start, and the top over the element is the sum of those two. Any settling of the glass along the path counts in its top and end. An element's reference is its crystal, relaxed in each functional: body-centred tetragonal In. A rate is (kT/h) exp(−barrier/kT), with that prefactor assumed, for a guest that is already at the start. It ignores the hop back, and so is no rate of diffusion. Neighbours lie within 0.45 Å of the sum of the two covalent radii. Charges and volumes are Bader's, and are null where the program warned of unstable basins at or beside the guest, and for Be, whose charges proved erratic. Moments are Hirshfeld's, and in a host that is otherwise no magnet a small one on the cell alone may be an artefact. atoms_near lists those within 3.6 Å of the guest, by their x, y and z from it in Å. band is at the one k-point, and gives each image's distance of the guest from its start in Å, and its energy in eV. Of the other bands, an unfinished one was usually stopped as too high, so its top is no saddle, and one to no well ends under 0.05 eV below its top. band's_warnings are the program's own codes. estimated_change_at_a_relaxed_volume_eV comes from the pressures and the bulk modulus, and isn't included in any value.", "lab_check": "This missed its check. It rests on three loose measurements of Cu's activation energy, with a mark of 25% on average. The last probably includes the energy of solution, and our mean top over the element is 58% under it. We found no value that we could use for amorphous Ta–N, Ta–Si–N, Ti–Si–N, W–N or a carbide. In 32 scored cases in metallic glasses the same barrier was on average 53% off, and too low in all. So these single hops' barriers and rates shouldn't be taken for those of long-range diffusion. No solution energy was checked.", "known_errors": "Sites differ, so in nitrides and carbides a case's mean solution energy has a standard error of about 0.24 eV (34% of its typical size), and its mean barrier one of 0.23 eV (18%). In other hosts those are 0.16 eV (26%) and 0.18 eV (16%). A missed path leaves a barrier too high, and a missed site leaves a solution energy too high and usually its barrier too low. A settling of the glass that no run exposed counts as binding, and leaves a solution energy too low. The later rounds of the search lowered the first round's top by over 0.1 eV in 161 of 791 voids. In 5% of hops the motion across the top is chiefly the host's, so the barrier of the guest's own step may differ. In 15 cases, a search twice as hard from another seed moved 90 solution energies by a mean of 0.24 eV (31% of their mean size): 22 down and 14 up by over 0.1 eV, and at worst by 2.0. It moved 88 barriers by a mean of 0.29 eV (22% of their mean size): 22 down and 24 up by over 0.1 eV, and at worst by 2.5. It moved those 15 cases' mean barriers by a mean of 0.16 eV (12% of their mean size). Going from the one k-point to the mesh moved 1309 barriers of voids and vacancies by a mean of 0.05 eV (5% of their mean size), and a 3×3×3 mesh then moved 16 voids' barriers by a mean of 0.02 eV (1% of their mean size). VASP's r²SCAN, on the same structures, differed from 23 barriers by a mean of 0.005 eV (0.5% of their mean size). The test of a top's order left 13 voids' barriers unchanged, 12 of them in metallic glasses. Three more, in trial cells of nitrides, gave no comparison, as the repeat found a lower start. No larger cell was tried.", "the_host": {"cells": "3 periodic cells with no surface, chosen from four or five for a low energy and no strong Bragg peak, though so small a cell can be partly ordered or demixed. Learned potentials quenched them from the melt (NEP89, under 1 GPa, at about 4 and 60 K/ps). The learned PET-MAD-S 1.6 annealed each briefly and kept whichever of 770 or more local disturbances, swaps of unlike atoms among them, lowered it, and r²SCAN relaxed it to about zero stress. Such a glass can still settle further, and a deposited film can be more porous, less pure or crystalline.", "atoms_in_a_cell": {"Si": 25, "Ta": 75}, "in_r²SCAN_without_spin": {"density_g_cm3": 13.92, "one_cell's_rough_bulk_modulus_GPa": 210, "states_at_the_Fermi_level_per_eV_and_atom": 0.59, "mean_Bader_charges_e": {"Si": -1.31, "Ta": 0.44}}}, "over_the_voids": {"solution_energy_eV": {"count": 6, "r²SCAN's_range": [2.16, 2.83], "r²SCAN's_standard_error": 0.1, "methods'_agreement_beyond_0.05_eV": {"on_each_member's_sign": {"agree": 6, "disagree": 0}, "on_each_pair's_order": {"agree": 11, "disagree": 1, "too_close_to_tell": 3}}}, "barrier_eV": {"count": 6, "r²SCAN's_range": [0.38, 1.99], "r²SCAN's_standard_error": 0.24, "methods'_agreement_beyond_0.05_eV": {"on_each_member's_sign": {"agree": 6, "disagree": 0}, "on_each_pair's_order": {"agree": 14, "disagree": 0, "too_close_to_tell": 1}}}, "top_over_the_element_eV": {"count": 6, "r²SCAN's_range": [3.06, 4.4], "r²SCAN's_standard_error": 0.18, "methods'_agreement_beyond_0.05_eV": {"on_each_member's_sign": {"agree": 6, "disagree": 0}, "on_each_pair's_order": {"agree": 14, "disagree": 0, "too_close_to_tell": 1}}}}, "voids": [{"cell": 1, "took_the_site_of_a_host_atom": "Ta", "solution_energy_eV": {"r²SCAN": 2.83, "PBEsol": 2.77, "RPBE": 2.88}, "barrier_eV": {"r²SCAN": 1.06, "PBEsol": 1.0, "RPBE": 1.05}, "top_over_the_element_eV": {"r²SCAN": 3.88, "PBEsol": 3.77, "RPBE": 3.94}, "end_over_start_eV": {"r²SCAN": -0.27, "PBEsol": -0.28, "RPBE": -0.27}, "log10_of_the_hop's_rate_per_s": {"100 °C": {"r²SCAN": -1.4, "PBEsol": -0.6, "RPBE": -1.3, "spread": 0.8}, "400 °C": {"r²SCAN": 5.2, "PBEsol": 5.6, "RPBE": 5.3, "spread": 0.4}}, "in_r²SCAN": {"start's_distance_from_the_void_Å": 1.7, "at_the_start": {"neighbours": {"Si": {"count": 1, "shortest_Å": 2.57, "mean_Å": 2.57}, "Ta": {"count": 10, "shortest_Å": 2.76, "mean_Å": 3.01}}, "charge_e": -0.34, "volume_Å³": 19.1, "moment_μB": 0.0, "atoms_near": "Si 0.40 2.49 0.51; Ta -1.65 -0.52 2.15; Ta 0.29 -2.18 -1.73; Ta 1.79 1.54 -1.59; Ta -2.33 -1.13 -1.21; Ta 1.44 -2.08 1.45; Ta 2.47 0.93 1.37; Ta -2.23 2.18 0.27; Ta 2.92 -1.11 -0.45; Ta -0.68 0.27 -3.08; Si 1.83 -0.55 -2.88; Ta 0.72 -0.13 3.47"}, "host_atoms_displaced_over_1_Å_at_the_start": {"Ta": 1}, "rise_in_the_cell's_pressure_on_insertion_GPa": 3.04, "estimated_change_at_a_relaxed_volume_eV": {"solution_energy": -0.24, "barrier": 0.01}, "at_the_top": {"neighbours": {"Si": {"count": 2, "shortest_Å": 2.49, "mean_Å": 2.57}, "Ta": {"count": 8, "shortest_Å": 2.54, "mean_Å": 2.86}}, "charge_e": -0.54, "volume_Å³": 18.1, "moment_μB": 0.0}, "moving_most_across_the_top": "the guest", "at_the_end": {"neighbours": {"Si": {"count": 2, "shortest_Å": 2.63, "mean_Å": 2.8}, "Ta": {"count": 8, "shortest_Å": 2.62, "mean_Å": 2.86}}, "charge_e": -0.46, "volume_Å³": 18.2, "moment_μB": 0.0}, "jump_Å": 2.53, "neighbours_left_behind": 6, "other_atoms_that_moved_over_1_Å": ["Ta 2.2", "Ta 1.4"], "band": [[0.0, 0.0], [0.4, 0.19], [1.0, 0.49], [1.5, 0.91], [1.6], [1.9, 1.08], [2.4, 0.39], [2.5, 0.15], [2.5, 0.04], [2.5, -0.1]], "other_bands'_tops_eV": ["1.27", "1.27", "1.58", "2.27 (unfinished)", "2.33 (unfinished)"], "moved_with_spin": false, "rise_in_the_cell's_pressure_from_start_to_top_GPa": -0.05}}, {"cell": 1, "took_the_site_of_a_host_atom": "Ta", "solution_energy_eV": {"r²SCAN": 2.77, "PBEsol": 2.63, "RPBE": 2.76}, "barrier_eV": {"r²SCAN": 0.76, "PBEsol": 0.73, "RPBE": 0.66}, "top_over_the_element_eV": {"r²SCAN": 3.53, "PBEsol": 3.36, "RPBE": 3.43}, "end_over_start_eV": {"r²SCAN": 0.39, "PBEsol": 0.4, "RPBE": 0.33}, "log10_of_the_hop's_rate_per_s": {"100 °C": {"r²SCAN": 2.6, "PBEsol": 3.0, "RPBE": 4.0, "spread": 1.4}, "400 °C": {"r²SCAN": 7.4, "PBEsol": 7.7, "RPBE": 8.2, "spread": 0.8}}, "in_r²SCAN": {"start's_distance_from_the_void_Å": 1.3, "at_the_start": {"neighbours": {"Si": {"count": 3, "shortest_Å": 2.55, "mean_Å": 2.68}, "Ta": {"count": 7, "shortest_Å": 2.81, "mean_Å": 2.98}}, "charge_e": -0.21, "volume_Å³": 18.4, "moment_μB": 0.0, "atoms_near": "Si 1.55 -0.73 1.89; Si -2.24 -1.09 0.69; Ta -0.53 -1.65 -2.21; Ta -2.41 1.45 -0.30; Ta 1.89 1.83 1.06; Si 2.24 0.99 -1.55; Ta 2.18 -1.70 -0.98; Ta -0.38 1.59 -2.44; Ta -0.33 -2.90 1.38; Si -1.26 2.01 2.24; Ta -1.16 -0.66 2.98; Si -0.62 3.36 -0.51; Si -2.64 -0.16 -2.36"}, "host_atoms_displaced_over_1_Å_at_the_start": {"Ta": 1}, "rise_in_the_cell's_pressure_on_insertion_GPa": 2.97, "estimated_change_at_a_relaxed_volume_eV": {"solution_energy": -0.23, "barrier": -0.01}, "at_the_top": {"neighbours": {"Si": {"count": 3, "shortest_Å": 2.5, "mean_Å": 2.66}, "Ta": {"count": 8, "shortest_Å": 2.73, "mean_Å": 3.0}}, "charge_e": -0.12, "volume_Å³": 17.8, "moment_μB": 0.0, "atoms_near": "Si 1.01 0.79 2.14; Si -2.68 -0.11 0.25; Ta 2.03 -0.42 -1.78; Ta 0.20 2.72 0.42; Si 0.10 -2.48 -1.28; Ta -0.97 -0.51 -2.60; Ta -1.28 -2.29 1.05; Ta -1.64 0.36 2.50; Ta 2.71 -1.35 1.02; Ta 2.88 1.57 0.30; Ta 0.66 -1.65 2.89; Si 1.75 2.15 -1.96"}, "moving_most_across_the_top": "the guest", "at_the_end": {"neighbours": {"Si": {"count": 3, "shortest_Å": 2.5, "mean_Å": 2.63}, "Ta": {"count": 8, "shortest_Å": 2.69, "mean_Å": 2.92}}, "charge_e": -0.33, "volume_Å³": 17.5, "moment_μB": 0.0}, "jump_Å": 2.18, "neighbours_left_behind": 3, "other_atoms_that_moved_over_1_Å": ["Ta 1.9"], "band": [[0.0, 0.0], [0.3, 0.21], [0.4, 0.39], [0.4, 0.3], [0.6, 0.55], [1.2, 0.76], [1.7, 0.61], [2.0, 0.46], [2.2, 0.37]], "other_bands'_tops_eV": ["0.76", "1.96 (unfinished)", "2.06 (unfinished)"], "moved_with_spin": false, "rise_in_the_cell's_pressure_from_start_to_top_GPa": 0.07}}, {"cell": 2, "took_the_site_of_a_host_atom": "Si", "solution_energy_eV": {"r²SCAN": 2.16, "PBEsol": 2.15, "RPBE": 2.26}, "barrier_eV": {"r²SCAN": 1.69, "PBEsol": 1.5, "RPBE": 1.51}, "top_over_the_element_eV": {"r²SCAN": 3.85, "PBEsol": 3.65, "RPBE": 3.77}, "end_over_start_eV": {"r²SCAN": -0.16, "PBEsol": -0.1, "RPBE": -0.11}, "log10_of_the_hop's_rate_per_s": {"100 °C": {"r²SCAN": -10.0, "PBEsol": -7.3, "RPBE": -7.5, "spread": 2.7}, "400 °C": {"r²SCAN": 0.5, "PBEsol": 1.9, "RPBE": 1.8, "spread": 1.4}}, "host_settled_by_eV": {"r²SCAN": 0.09}, "in_r²SCAN": {"start's_distance_from_the_void_Å": 1.4, "at_the_start": {"neighbours": {"Si": {"count": 2, "shortest_Å": 2.65, "mean_Å": 2.67}, "Ta": {"count": 8, "shortest_Å": 2.78, "mean_Å": 2.92}}, "charge_e": -0.36, "volume_Å³": 18.7, "moment_μB": 0.0}, "host_atoms_displaced_over_1_Å_at_the_start": {"Si": 1}, "rise_in_the_cell's_pressure_on_insertion_GPa": 2.86, "estimated_change_at_a_relaxed_volume_eV": {"solution_energy": -0.22, "barrier": 0.0}, "at_the_top": {"neighbours": {"Si": {"count": 3, "shortest_Å": 2.5, "mean_Å": 2.54}, "Ta": {"count": 7, "shortest_Å": 2.64, "mean_Å": 2.94}}, "charge_e": -0.38, "volume_Å³": 17.8, "moment_μB": 0.0}, "moving_most_across_the_top": "Si, 2.5 Å from the guest", "at_the_end": {"neighbours": {"Si": {"count": 2, "shortest_Å": 2.72, "mean_Å": 2.84}, "Ta": {"count": 9, "shortest_Å": 2.67, "mean_Å": 2.94}}, "charge_e": -0.42, "volume_Å³": 18.9, "moment_μB": 0.0}, "jump_Å": 2.44, "neighbours_left_behind": 5, "other_atoms_that_moved_over_1_Å": ["Si 2.7", "Si 2.0"], "band": [[0.0, 0.0], [0.3, 0.24], [0.6, 0.97], [0.8, 1.08], [1.0, 1.15], [1.3, 1.51], [1.6, 1.74], [1.7, 1.6], [2.0, 0.86], [2.2, 0.24], [2.4, -0.15]], "other_bands'_tops_eV": ["3.30 (to no well)", "2.40 (unfinished)", "2.96 (unfinished)", "2.96 (unfinished)"], "moved_with_spin": false, "rise_in_the_cell's_pressure_from_start_to_top_GPa": -0.02}}, {"cell": 2, "solution_energy_eV": {"PBEsol": 2.37, "RPBE": 2.74}, "end_over_start_eV": {"PBEsol": 0.75, "RPBE": 0.58}, "log10_of_the_hop's_rate_per_s": {"100 °C": {"r²SCAN": -4.6, "PBEsol": -6.8, "RPBE": -4.0, "spread": 2.8}, "400 °C": {"r²SCAN": 3.5, "PBEsol": 2.2, "RPBE": 3.8, "spread": 1.6}}, "in_r²SCAN": {"start's_distance_from_the_void_Å": 3.0, "at_the_start": {"neighbours": {"Si": {"count": 2, "shortest_Å": 2.76, "mean_Å": 2.82}, "Ta": {"count": 8, "shortest_Å": 2.71, "mean_Å": 2.91}}, "charge_e": -0.33, "volume_Å³": 18.6, "moment_μB": 0.0}, "host_atoms_displaced_over_1_Å_at_the_start": {"Si": 1, "Ta": 1}, "rise_in_the_cell's_pressure_on_insertion_GPa": 2.3, "estimated_change_at_a_relaxed_volume_eV": {"solution_energy": -0.14, "barrier": -0.06}, "at_the_top": {"neighbours": {"Si": {"count": 3, "shortest_Å": 2.62, "mean_Å": 2.68}, "Ta": {"count": 8, "shortest_Å": 2.56, "mean_Å": 2.94}}, "charge_e": -0.35, "volume_Å³": 17.7, "moment_μB": 0.0}, "moving_most_across_the_top": "the guest", "at_the_end": {"neighbours": {"Si": {"count": 2, "shortest_Å": 2.74, "mean_Å": 2.76}, "Ta": {"count": 8, "shortest_Å": 2.7, "mean_Å": 2.87}}, "charge_e": -0.44, "volume_Å³": 18.6, "moment_μB": 0.0}, "jump_Å": 4.2, "neighbours_left_behind": 8, "other_atoms_that_moved_over_1_Å": ["Si 2.1", "Ta 1.9", "Ta 1.7", "Si 1.1", "Si 1.0"], "band": [[0.0, 0.0], [0.6, 0.44], [1.3, 0.72], [1.7, 0.43], [1.8, 0.39], [2.2, 0.46], [2.6, 0.63], [2.9, 1.18], [3.6, 0.93], [3.8, 0.92], [4.2, 0.51]], "other_bands'_tops_eV": ["1.55", "1.65 (unfinished)", "2.03 (unfinished)", "2.75 (unfinished)", "3.93 (unfinished)"], "moved_with_spin": false, "rise_in_the_cell's_pressure_from_start_to_top_GPa": 0.44}}, {"cell": 3, "doubts": ["Some of these results are doubtful; see the notes after them."], "solution_energy_eV": {"r²SCAN": 2.68, "PBEsol": 2.58, "RPBE": 2.89}, "barrier_eV": {"r²SCAN": 0.38, "PBEsol": 0.41, "RPBE": 0.37}, "top_over_the_element_eV": {"r²SCAN": 3.06, "PBEsol": 2.99, "RPBE": 3.26}, "end_over_start_eV": {"r²SCAN": -1.1, "PBEsol": -1.04, "RPBE": -1.09}, "log10_of_the_hop's_rate_per_s": {"100 °C": {"r²SCAN": 7.7, "PBEsol": 7.4, "RPBE": 7.9, "spread": 0.5}, "400 °C": {"r²SCAN": 10.3, "PBEsol": 10.1, "RPBE": 10.4, "spread": 0.3}}, "in_r²SCAN": {"start's_distance_from_the_void_Å": 1.0, "at_the_start": {"neighbours": {"Ta": {"count": 10, "shortest_Å": 2.68, "mean_Å": 2.93}}, "charge_e": -0.65, "volume_Å³": 19.7, "moment_μB": 0.0, "atoms_near": "Ta 1.75 -1.90 0.70; Ta -2.60 -0.75 0.27; Ta -1.19 2.16 -1.32; Ta -0.54 -0.30 -2.75; Ta 1.02 0.36 2.64; Ta 0.95 2.61 0.76; Ta 2.16 0.83 -1.86; Ta -1.68 1.75 1.79; Si 2.98 0.74 0.71; Ta -0.88 -2.32 2.11; Ta -0.30 -3.15 -0.78; Si -2.83 0.24 -2.08"}, "host_atoms_displaced_over_1_Å_at_the_start": {"Si": 1, "Ta": 2}, "rise_in_the_cell's_pressure_on_insertion_GPa": 2.5, "estimated_change_at_a_relaxed_volume_eV": {"solution_energy": -0.16, "barrier": -0.04}, "at_the_top": {"neighbours": {"Ta": {"count": 8, "shortest_Å": 2.62, "mean_Å": 2.76}}, "charge_e": -0.88, "volume_Å³": 20.0, "moment_μB": 0.0, "atoms_near": "Ta 1.41 -2.18 0.27; Ta 1.13 2.31 0.62; Ta -2.24 -1.41 0.09; Ta -1.09 1.65 -1.77; Ta 1.10 -0.04 2.51; Ta -0.32 -1.11 -2.58; Ta -1.76 1.81 1.50; Ta 2.18 0.33 -2.07; Si 3.02 0.29 0.48; Si -2.66 -0.33 -2.24"}, "moving_most_across_the_top": "Ta, 2.9 Å from the guest", "at_the_end": {"neighbours": {"Si": {"count": 1, "shortest_Å": 2.65, "mean_Å": 2.65}, "Ta": {"count": 10, "shortest_Å": 2.78, "mean_Å": 3.01}}, "charge_e": -0.53, "volume_Å³": 20.4, "moment_μB": 0.0}, "jump_Å": 3.4, "neighbours_left_behind": 6, "other_atoms_that_moved_over_1_Å": ["Ta 1.5", "Ta 1.4", "Ta 1.4", "Si 1.3", "Ta 1.0"], "band": [[0.0, 0.0], [0.5, 0.08], [0.6, 0.48], [0.8, 0.28], [1.5, -0.03], [2.2, -1.2], [2.4, -1.55], [2.3, -0.91], [2.6, -0.43], [3.2, -0.78], [3.4, -1.0]], "band's_warnings": ["neb_end_point"], "other_bands'_tops_eV": ["0.48", "0.48", "0.94 (unfinished)", "0.98 (unfinished)", "1.28 (unfinished)", "1.38 (unfinished)"], "moved_with_spin": false, "rise_in_the_cell's_pressure_from_start_to_top_GPa": 0.32}, "notes_on_the_results": {"doubts": ["Between its ends the band dips 0.5 eV below both, so the barrier isn't that of leaving the lowest state on the way."]}}, {"cell": 3, "took_the_site_of_a_host_atom": "Ta", "solution_energy_eV": {"r²SCAN": 2.41, "PBEsol": 2.23, "RPBE": 2.49}, "barrier_eV": {"r²SCAN": 1.99, "PBEsol": 1.97, "RPBE": 1.86}, "top_over_the_element_eV": {"r²SCAN": 4.4, "PBEsol": 4.19, "RPBE": 4.35}, "end_over_start_eV": {"r²SCAN": 0.8, "PBEsol": 0.81, "RPBE": 0.69}, "log10_of_the_hop's_rate_per_s": {"100 °C": {"r²SCAN": -13.9, "PBEsol": -13.7, "RPBE": -12.2, "spread": 1.7}, "400 °C": {"r²SCAN": -1.7, "PBEsol": -1.6, "RPBE": -0.7, "spread": 1.0}}, "in_r²SCAN": {"start's_distance_from_the_void_Å": 2.3, "at_the_start": {"neighbours": {"Si": {"count": 2, "shortest_Å": 2.5, "mean_Å": 2.69}, "Ta": {"count": 9, "shortest_Å": 2.68, "mean_Å": 3.03}}, "charge_e": -0.26, "volume_Å³": 19.1, "moment_μB": 0.0}, "host_atoms_displaced_over_1_Å_at_the_start": {"Si": 1, "Ta": 4}, "rise_in_the_cell's_pressure_on_insertion_GPa": 2.78, "estimated_change_at_a_relaxed_volume_eV": {"solution_energy": -0.2, "barrier": -0.09}, "at_the_top": {"neighbours": {"Si": {"count": 2, "shortest_Å": 2.66, "mean_Å": 2.75}, "Ta": {"count": 8, "shortest_Å": 2.65, "mean_Å": 2.99}}, "charge_e": -0.34, "volume_Å³": 20.2, "moment_μB": 0.0}, "moving_most_across_the_top": "Ta, 2.6 Å from the guest", "at_the_end": {"neighbours": {"Si": {"count": 3, "shortest_Å": 2.56, "mean_Å": 2.71}, "Ta": {"count": 9, "shortest_Å": 2.64, "mean_Å": 3.09}}, "charge_e": -0.06, "volume_Å³": 17.7, "moment_μB": 0.0}, "jump_Å": 2.86, "neighbours_left_behind": 7, "other_atoms_that_moved_over_1_Å": ["Ta 2.5", "Ta 2.5", "Si 1.5", "Ta 1.2", "Ta 1.1"], "band": [[0.0, 0.0], [0.7, 0.08], [1.0, 0.66], [1.3, 1.94], [1.5, 1.47], [1.9, 1.17], [2.4, 1.57], [2.6, 1.43], [2.8, 1.45], [2.9, 1.28], [2.9, 0.8]], "other_bands'_tops_eV": ["2.38", "2.68 (unfinished)", "3.79 (unfinished)", "3.80 (unfinished)", "4.54 (unfinished)"], "moved_with_spin": false, "rise_in_the_cell's_pressure_from_start_to_top_GPa": 0.56}}], "run_times": ["a search for paths on the learned potential PET-MAD-S 1.6 (101 atoms): 2,021 s on 16 vCPUs (Intel Xeon).", "r²SCAN relaxations and elastic bands in our DFT code, for a guest in a void, 13 runs (101 atoms): 45 to 157 s each on one H100.", "searches for saddles and their ends with a learned potential, and not DFT, 6 runs (101 atoms): 40 to 117 s each on one shared H100.", "searches for lower electronic states, and single points in r²SCAN, PBEsol and RPBE, in our DFT code, 8 runs (100 to 101 atoms): 49 to 161 s each on one H100.", "a search for paths on the learned potential PET-MAD-S 1.6 (101 atoms): 1,530 s on 4 vCPUs (AMD EPYC).", "r²SCAN relaxation of an element's crystal in our DFT code (1 atoms): 19 s on 8 vCPUs (AMD EPYC).", "PBEsol relaxation of an element's crystal in our DFT code (1 atoms): 16 s on 8 vCPUs (AMD EPYC).", "RPBE relaxation of an element's crystal in our DFT code (1 atoms): 20 s on 8 vCPUs (AMD EPYC).", "searches for lower electronic states, and single points in r²SCAN, PBEsol and RPBE, in our DFT code, 2 runs (100 atoms): 44 to 47 s each on one H200."]}